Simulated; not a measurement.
{"formula": "Np2TcIr3P4", "space_group": "P-4m2", "property": "Mössbauer parameters", "of": {"nucleus": "193Ir"}, "method": {"name": "r²SCAN", "program": "dft", "known_error": "These runs use the DFT code's usual PAW data, as the ground state did."}, "notes": ["The hyperfine field rests on the calculated magnetic order, leaves out its orbital and dipolar parts, which can be as large, and isn't given as a value. It has hardly been tested at this nucleus, and may be several times off.", "Spin–orbit coupling is left out, which can move the gradients at and beside Np and Ir. In our tests it moved some heavy elements' by next to nothing, and Bi's in Bi₂Se₃ by over half.", "The gradients are those of the magnetic state, whose order, uneven filling of the orbitals or slight distortion can give a site a gradient or an asymmetry that the structure's symmetry forbids.", "A range runs over a site's atoms, which the magnetic state makes differ.", "The remaining notes are on the crystal's structure and ground state.", "A partly filled 5f shell has several states in r²SCAN, and a calculation can end in one that is up to 0.1 eV per atom above the lowest, with another gap and another ranking of the magnetic orders. In our tests, r²SCAN's volumes for metals with moments on uranium, plutonium or americium ran from 6% too small to 15% too large.", "The ground state's moments on neptunium are the spins alone, without the orbital moments that spin–orbit coupling brings. The real moments on neptunium, and their order, may be quite different, and in many such metals they vanish.", "DFT can miss strong correlation in the 5f bands of neptunium, so the real states at the Fermi level may be quite different.", "r²SCAN can give a metal moments that are too large, or that the real one lacks, and can choose the wrong order."], "caution": "Some of these results are doubtful; see the notes after them.", "structure": {"cell": {"a": 4.193, "c": 9.348}, "sites": [["Np", "2g", 0, 0.5, 0.2607], ["Tc", "1a", 0, 0, 0], ["Ir", "1b", 0.5, 0.5, 0], ["Ir", "2g", 0, 0.5, 0.6138], ["P", "1c", 0.5, 0.5, 0.5], ["P", "1d", 0, 0, 0.5], ["P", "2g", 0, 0.5, 0.8708]], "relaxed_in": "r²SCAN", "starting_structure": "a calculated one from the Alexandria database"}, "values": {"sites": {"Ir1": {"isomer_shift_mm_per_s": -0.58, "quadrupole_splitting_mm_per_s": 0.71, "Vzz_1e21_V_per_m2": 4.57, "asymmetry": 0.12, "Vzz_axis": "at 60° to its shortest bond (to P)", "contact_hyperfine_field_T": null}, "Ir2": {"isomer_shift_mm_per_s": 0.7, "quadrupole_splitting_mm_per_s": {"from": -0.61, "to": -0.56}, "Vzz_1e21_V_per_m2": {"from": -3.74, "to": -3.57}, "asymmetry": {"from": 0.27, "to": 0.61}, "Vzz_axis": "along c (towards a neighbouring P)", "contact_hyperfine_field_T": null}}, "mean_isomer_shift_mm_per_s": 0.27}, "ground_state": {"method": "r²SCAN", "program": "dft", "energy_above_hull_meV_per_atom": 0, "magnetic_order": "antiferromagnetic"}, "notes_on_the_results": {"notes": ["The parameters are for atoms at rest. Velocities are for the γ ray of 73 keV. The splitting has the sign of eQVzz, for the ground level's tabulated quadrupole moment Q of +751 mb (Stone, IAEA, INDC(NDS)-0833, 2021). A site's number counts its element's sites in the structure's order.", "At Ir1 the calculation gives a contact hyperfine field of size 1.6 T.", "At Ir2, a coarser mesh of k-points changes the quadrupole splitting by 0.09 mm/s.", "At Ir2 the calculation gives a contact hyperfine field of size 4.7 to 5.7 T.", "By Löwdin's projections in the DFT code, Ir1's d orbitals hold 8.05 electrons, and dxy + dx²−y² − (dxz + dyz)/2 − dz² is −0.17, with z along the axis of Vzz; Ir2's d orbitals hold 7.99 electrons, and dxy + dx²−y² − (dxz + dyz)/2 − dz² is −0.14, with z along the axis of Vzz. These counts move charge from anions to cations, so they compare only between sites with like neighbours, and to about 0.03 electron. A positive imbalance makes Vzz more positive, but uneven p orbitals, which aren't counted, often outweigh it.", "The isomer shift is against Ir metal, from the density at the nucleus by a straight line that is fitted to the measured shifts of 7 sites. So few sites make the known error itself unsure, and five of them are complex ions, which we calculated in salts of our own choice.", "The remaining notes are on the crystal's structure and ground state.", "In its magnetic order, a distortion strains the crystal by up to 0.3% and shifts atoms by up to 0.02 Å, which is averaged out in the structure that is given."]}, "run_times": {"this_property": ["r²SCAN single point with electric field gradients (20 atoms, 550 k-points, spin-polarised): 3.6 min on 16 vCPUs (Intel Xeon).", "r²SCAN single point with electric field gradients on a coarser k-mesh as a check (20 atoms, 300 k-points, spin-polarised): 6.1 min on 16 vCPUs (Intel Xeon).", "r²SCAN single point (20 atoms, 300 k-points, spin-polarised): 5.4 min on 16 vCPUs (Intel Xeon).", "Together these used 4.0 vCPU-hours."]}}